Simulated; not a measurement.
{"formula": "Sr2Mg3Zn2", "space_group": "C2/m", "property": "relaxed structure and formation energy", "method": {"name": "r²SCAN", "program": "dft", "known_error": "On alloys and other crystals with few anions or none in our tests, it missed measured formation enthalpies by 0.05 eV per atom and volumes by 1.5% on average. Its competing phases and elements may have used any of our builds. Put on one zero, their energies agreed within 0.13 meV per atom in nine of ten, but about one magnetic run in fifty ended in another state."}, "notes": ["A learned potential took the relaxation's first steps, and DFT finished it. No distortion of lower symmetry was looked for, except any that an order of spins or orbitals brings, so the crystal may be unstable against one.", "The hull is built from a list of measured and predicted phases of these elements, in the same method. Most of those were relaxed by a learned potential and then loosely by DFT, which in a few left the potential's cell as it was.", "The states at the Fermi level are averaged over about 0.1 eV.", "A label such as Mg1 counts that element's sites, in the structure's order.", "The formation energy is relative to fcc Sr (ferromagnetic in r²SCAN, unlike the real metal; the moments lower that metal by about 8 meV per Sr atom), hcp Mg and hcp Zn.", "Our list of phases has no other structure of this formula, so none was compared."], "structure": {"cell": {"a": 11.678, "b": 4.596, "c": 8.053, "beta": 118.36}, "sites": [["Sr", "4i", 0.3634, 0, 0.2255], ["Mg", "2a", 0, 0, 0], ["Mg", "4i", 0.145, 0, 0.4315], ["Zn", "4i", 0.3596, 0, 0.7982]], "relaxed_in": "r²SCAN", "before_relaxation": {"source": "a calculated one from the Alexandria database", "space_group": "C2/m", "cell": {"a": 11.695, "b": 4.536, "c": 8.134, "beta": 116.61}, "sites": [["Sr", "4i", 0.3642, 0, 0.2238], ["Mg", "2a", 0, 0, 0], ["Mg", "4i", 0.1409, 0, 0.4325], ["Zn", "4i", 0.3541, 0, 0.7928]]}}, "values": {"formation_energy_eV_per_atom": -0.148, "energy_above_hull_meV_per_atom": 17, "cohesive_energy_eV_per_atom": 1.81, "band_gap_eV": 0.0, "states_at_fermi_level_per_eV_per_atom": 0.63, "unenhanced_sommerfeld_coefficient_mJ_per_K2_per_mol_of_atoms": 1.47, "density_g_per_cm3": 3.31, "volume_Å3_per_atom": 27.17, "magnetic_order": "none", "dimensions_of_bonding": 3, "is_polar": false, "nearest_neighbours_Å": {"Mg–Zn": 2.82, "Sr–Zn": 3.33}, "neighbours": {"Sr": "4 Zn (1 at 3.33, 2 at 3.41 and 1 at 3.42 Å), 8 Mg at 3.63 to 3.74 Å and 3 Sr at 4.04 Å", "Mg1": "4 Zn at 2.84 Å, 2 Mg at 3.06 Å and 6 Sr (4 at 3.73 and 2 at 3.74 Å) [icosahedron]", "Mg2": "3 Zn (1 at 2.82 and 2 at 2.93 Å), 3 Mg (1 at 3.06 and 2 at 3.15 Å) and 5 Sr (2 at 3.63, 1 at 3.64 and 2 at 3.70 Å)", "Zn": "5 Mg (1 at 2.82, 2 at 2.84 and 2 at 2.93 Å), 4 Sr (1 at 3.33, 2 at 3.41 and 1 at 3.42 Å) and 1 Zn at 3.35 Å"}, "lowest_mixture_of_other_formulas": [{"formula": "SrMg2Zn", "space_group": "Cmcm", "share_of_atoms": 0.571, "formation_energy_eV_per_atom": -0.156, "structure_is_from": "Alexandria"}, {"formula": "SrMg2", "space_group": "P6_3/mmc", "share_of_atoms": 0.214, "formation_energy_eV_per_atom": -0.111, "structure_is_from": "the Materials Project"}, {"formula": "SrZn2", "space_group": "Imma", "share_of_atoms": 0.214, "formation_energy_eV_per_atom": -0.246, "structure_is_from": "the Materials Project"}], "energy_above_that_mixture_meV_per_atom": 17}, "notes_on_the_results": {"notes": ["The relaxed crystal is itself among the listed phases, one from Alexandria.", "No moments survive from a start with parallel spins."]}, "run_times": {"relaxation_and_ground_state": ["The learned potential PET-MAD, first guess at the structure, which DFT may not use (7 atoms): 10 s on 4 vCPUs (AMD EPYC).", "r²SCAN single point, 4 runs (7 atoms): from 10 s (192 k-points, light settings) to 20 s (192 k-points, spin-polarised, light settings) on 4 vCPUs (AMD EPYC), summing to 69 s.", "r²SCAN relaxation, 2 runs (7 atoms, 5 steps): 9 s (192 k-points) and 18 s (450 k-points) on 16 vCPUs (AMD EPYC).", "r²SCAN single point with band energies (7 atoms, 240 k-points, bands at 339 k-points): 16 s on 16 vCPUs (AMD EPYC).", "Together these used 17 vCPU-minutes."]}}